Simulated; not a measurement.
{"formula": "YPO4", "space_group": "I4_1/amd", "property": "the optical frequencies, with the atoms that move in each", "method": {"name": "lattice dynamics at Γ, starting from the crystal as relaxed in HSE06", "program": "our DFT code", "run_in": "HSE06", "as_run": ["Our DFT code calculated the vibrations at Γ by perturbation theory in HSE06, for the relaxed crystal."], "in_general": "The harmonic frequencies at the zone centre of the primitive cell are calculated in the ground state's own method and magnetic order, for a metal or an insulator. They leave out the longitudinal shift, anharmonicity and the rest of the zone, so they can't show that a crystal is stable. Against 15 or more crystals' measurements, r²SCAN's and HSE06's highest frequency was typically 2 or 3% off, more if soft. Our DFT code gives the force constants, or VASP the forces on displaced atoms, from which our own scripts take them. The scripts impose the crystal's symmetry and the acoustic sum rule, and find the modes."}, "notes": ["Our DFT code calculated the vibrations at Γ by perturbation theory in HSE06, for the relaxed crystal."], "values": {"lowest_optical_vibration_at_Γ_in_cm⁻¹": 125, "highest_vibration_at_Γ_without_the_longitudinal_shift_in_cm⁻¹": 1074}, "structure": {"origin_choice": 2, "cell": {"a": 6.913, "c": 6.007}, "sites": [["Y", "4a", 0, 0.75, 0.125], ["P", "4b", 0, 0.25, 0.375], ["O", "16h", 0, 0.0761, 0.2152]], "relaxed_in": "HSE06", "starting_structure": "a measured one from the Crystallography Open Database"}, "notes_on_the_results": {"notes": ["Optical vibrations at Γ in cm⁻¹, each with the element that has the largest share of its kinetic energy: 125 (100% O), 157 (×2, 48% O), 181 (84% Y), 206 (×2, 56% Y), 216 (×2, 49% Y), 231 (100% O), 284 (×2, 71% O), 297 (49% Y), 307 (61% O), 331 (100% O), 332 (×2, 95% O), 418 (100% O), 485 (100% O), 520 (×2, 73% O), 555 (100% O), 580 (×2, 78% O), 632 (66% O), 655 (71% O), 993 (100% O), 1003 (×2, 58% O), 1007 (100% O), 1035 (×2, 58% O), 1072 (59% O), 1074 (54% O). In a polar crystal these are the transverse frequencies.", "Each element's frequency in cm⁻¹, if one of its atoms moved in every primitive cell, all in step, with the other atoms held, as a root mean square over sites and directions: Y 202, P 746 and O 600. The root mean square of all the frequencies at Γ, with the three acoustic ones as zero, is 583 cm⁻¹."]}, "run_times": {"this_calculation": ["Our DFT code, HSE06 DFPT Γ-point phonons with their ground state (12 atoms, 4×4×4 k-mesh): 1.9 min on 16 vCPUs (AMD EPYC)."]}}